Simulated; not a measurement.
{"formula": "Y5As3", "space_group": "P6_3/mcm", "property": "magnetic ground state among collinear orders", "method": {"name": "r²SCAN", "program": "dft", "known_error": "On metals with no moment on V to Ni or in an f shell in our tests, it told rightly whether a magnet has a net moment or is an antiferromagnet in 4 of 7, gave moments to 7 of 18 that have no magnetic order, and made weak magnets' moments several times too large. Its competing phases and elements may have used any of our builds. Put on one zero, their energies agreed within 0.13 meV per atom in nine of ten, but about one magnetic run in fifty ended in another state."}, "notes": ["The moments are spins alone, and a site's is that within a sphere whose radius is about 0.4 of its atom's shortest bond.", "A label such as Y1 counts that element's sites, in the structure's order."], "caution": "Some of these results are doubtful; see the notes after them.", "values": {"magnetic_order": "antiferromagnetic", "kind_of_order_is_decided_in_this_method": false, "net_moment_μB_per_formula_unit": 0.0, "site_moments_μB": {"Y1": [0.2, -0.2]}, "list_of_orders": [{"order": "the ground state's order (spins opposed in all of the Y1–Y1 pairs at 4.91 Å)", "energy_meV_per_magnetic_atom": -1.6}, {"order": "parallel spins", "energy_meV_per_magnetic_atom": 0}, {"order": "spins opposed in 2/3 of the Y1–Y1 pairs at 4.91 Å", "energy_meV_per_magnetic_atom": 2.3}, {"order": "spins opposed in 1/3 of the Y1–Y1 pairs at 4.91 Å", "energy_meV_per_magnetic_atom": 2.9}]}, "structure": {"cell": {"a": 8.51, "c": 6.111}, "sites": [["Y", "4d", "1/3", "2/3", 0], ["Y", "6g", 0.2512, 0, 0.25], ["As", "6g", 0.6152, 0, 0.25]], "relaxed_in": "r²SCAN", "starting_structure": "a calculated one from the Open Quantum Materials Database"}, "ground_state": {"method": "r²SCAN", "program": "dft", "energy_above_hull_meV_per_atom": 105}, "notes_on_the_results": {"notes": ["By their coarse meshes of k-points, the list's energies can be several meV off.", "Another structure of this formula, one built by analogy with a form of Y₅Sb₃, in space group Pnma, lies 6 meV per atom below the crystal.", "The magnetic order is undecided, since the lowest states are too close to rank with confidence. One of them has a net moment of 1.2 μB per formula unit, and the values are for another. Spins are parallel out to 3.06 Å, and opposed in all of the Y1–Y1 pairs at 4.91 Å and in all at 5.79 Å. The spins form alternating (100) layers, 2.5 to 4.9 Å apart. DFT often gives a metal weak moments that the real one lacks, so this one's may not be real.", "This is the lowest state found from 14 collinear starts. The list's distances and energies, per magnetic atom, are from rougher runs with fewer k-points, on the structure relaxed from parallel spins. With the full k-points, and relaxed only where that promised a gain, this state lies 0.8 meV per magnetic atom below parallel spins. Relaxing this order promised next to no gain, so its structure is the one to which the parallel start relaxed. The list leaves out the state without moments, which lies at +10.7. The atoms that count as magnetic here are 2/5 of the Y."]}}